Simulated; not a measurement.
{"formula": "Nb2Pt3", "space_group": "Immm", "property": "optical response and colour of a metal", "method": {"name": "r²SCAN", "program": "dft", "known_error": "In our tests on 21 metals, its reflectance near 633 nm missed the measured one by 4 percentage points in the median, but by 19 to 28 in copper, TiN and AuAl₂, and in an earlier test by 38 in VN."}, "notes": ["The spectrum is that of independent particles, without local fields or spin–orbit coupling. The free electrons' damping isn't calculated, but taken as 0.1 eV. The transitions between bands are smeared by 0.1 eV, and their lifetimes, which would smooth peaks and dips, are left out.", "A reflectance is a flat surface's at normal incidence, and the colour is that of its mirror reflection in daylight. They and ε are means over polarisations. The film is free-standing and has that mean ε, and the sunlight is AM1.5G. The sphere is far smaller than the wavelength, and a value for a range is a mean over photon energy. The dip is the lowest clear local minimum from 390 to 750 nm, and its place is only rough.", "The lowest plasmon is taken as the first energy at which ε₁ rises through zero with an ε₂ under 2, or under 5 if that zero is sharp. The strongest peak of energy loss can lie far higher. Over 8 eV ε₁ often grazes zero, so the plasmon can be many eV wide, and another zero could have counted. Its energy hasn't been tested against measurement."], "values": {"unscreened_plasma_energy_of_free_electrons_eV": 6.02, "least_unscreened_plasma_energy_over_polarisations_eV": 4.01, "polarisation_of_plasmon_and_onset": "along a", "lowest_plasmon_eV": 13.2, "interband_onset_eV": null, "reflectance_percent": {"450 nm": 52, "550 nm": 52, "633 nm": 54, "650 nm": 55}, "permittivity_at_633_nm": {"ε1": 1.8, "ε2": 22}, "dip_in_reflectance": {"wavelength_nm": 510, "reflectance_percent": 51}, "interband_ε2": {"0.5 eV": 50, "0.75 eV": 36, "1 eV": 35, "1.25 eV": 28, "1.5 eV": 25, "2 eV": 21, "3 eV": 23, "5 eV": 13}, "colour_CIELAB": {"L*": 78, "a*": 2, "b*": 1, "C*": 2}, "sunlight_absorbed_by_an_opaque_piece_percent": 39, "daylight_through_a_10_nm_film_percent": 21, "width_of_hyperbolic_range_eV": 0.0, "absorption_of_a_small_sphere_in_water_um2_per_um3": {"400 to 700 nm": 11, "700 to 1350 nm": 4.8}, "mean_interband_ε2_from_800_to_2500_nm": 33}, "structure": {"cell": {"a": 2.797, "b": 4.018, "c": 14.283}, "sites": [["Nb", "4i", 0, 0, 0.3934], ["Pt", "2a", 0, 0, 0], ["Pt", "4i", 0, 0, 0.1977]], "relaxed_in": "r²SCAN", "starting_structure": "a calculated one from the Alexandria database"}, "ground_state": {"method": "r²SCAN", "program": "dft", "energy_above_hull_meV_per_atom": 21, "magnetic_order": "none"}, "notes_on_the_results": {"notes": ["The free electrons' plasma energy is 6.02 eV (7.5 along a, 6.0 along b and 4.0 along c). The plasmon is given for light polarised along a, where the crystal conducts best. That polarisation's ε₁ first rises through zero at 2.36 eV, but with an ε₂ of 19 that is too damped to count as a plasmon. The lowest zero that is sharp, or has little loss, is the plasmon at 13.20 eV.", "For light polarised along a, the ε₂ of the transitions between bands is already over 1 at 0.3 eV, the lowest energy that is looked at, so no onset is given. A clear window, in which it stays under 1 just above the plasmon, is looked for only where the plasmon lies under 5 eV.", "At 633 nm, by axis, ε is −7.2 + 24i along a, 4.1 + 18i along b and 8.6 + 23i along c. Depending on the polarisation, it reflects 63% along a, 49% along b and 51% along c, a contrast of 14 points.", "The absorption of a small sphere of it in water has no strong, clear peak between 0.5 and 5 eV, but rises to 43 μm² per μm³ by 5 eV. The sphere's plasmon needs ε₁ near −3.5 and a small ε₂.", "From 2.81 eV to 4.20 eV, ε₁ is negative for one polarisation and positive for another, and that is the widest of several such stretches. But to count as hyperbolic it has to be larger in size than ε₂ in both, and no such range is 0.05 eV wide. Within that stretch it comes nearest at 3.76 eV, where ε is −6.1 + 19i along a, 4.8 + 16i along b and −3.2 + 24i along c."]}, "run_times": {"this_property": ["r²SCAN single point with independent-particle optics (5 atoms, 768 k-points, 50 empty bands): 12 min on 4 vCPUs (AMD EPYC)."]}}